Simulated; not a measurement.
{"formula": "CuP4O11", "space_group": "P-1", "property": "a calculation that gave no result", "of": {"calculation": "magnetocrystalline anisotropy", "settings": {"functional": "r2SCAN", "self-consistent": false}}, "method": {"name": "magnetocrystalline anisotropy, for the crystal as relaxed in r²SCAN+U (U = 3 eV on Cu)", "program": "dft"}, "notes": ["The remaining notes are on the crystal's structure and ground state.", "In our tests on ten oxides and oxychlorides of divalent Cu, the gap in r²SCAN with a U missed measured ones by 0.4 eV on average, and was from 1.0 too narrow to 0.4 too wide.", "r²SCAN+U can choose the wrong magnetic order, or give one to a crystal that really has none."], "caution": "The crystal's structure or ground state is in some doubt; see the notes after the results.", "structure": {"cell": {"a": 9.206, "b": 9.27, "c": 10.541, "alpha": 69.7, "beta": 70.75, "gamma": 89.73}, "sites": [["Cu", "2i", 0.2273, 0.2734, 0.4987], ["Cu", "2i", 0.2556, 0.7749, 0.984], ["P", "2i", 0.0935, 0.2361, 0.0948], ["P", "2i", 0.0939, 0.4521, 0.2501], ["P", "2i", 0.0945, 0.9013, 0.2381], ["P", "2i", 0.2375, 0.5829, 0.6138], ["P", "2i", 0.2567, 0.9183, 0.4383], ["P", "2i", 0.4107, 0.0964, 0.7138], ["P", "2i", 0.4212, 0.2377, 0.9291], ["P", "2i", 0.4491, 0.5819, 0.7772], ["O", "2i", 0.0391, 0.7287, 0.9505], ["O", "2i", 0.0562, 0.1978, 0.6874], ["O", "2i", 0.0748, 0.0796, 0.2235], ["O", "2i", 0.0792, 0.35, 0.3988], ["O", "2i", 0.0818, 0.5267, 0.7489], ["O", "2i", 0.1535, 0.3577, 0.1433], ["O", "2i", 0.1771, 0.0357, 0.4861], ["O", "2i", 0.1912, 0.6038, 0.176], ["O", "2i", 0.1941, 0.9107, 0.0921], ["O", "2i", 0.196, 0.8576, 0.3419], ["O", "2i", 0.2396, 0.2368, 0.9623], ["O", "2i", 0.2515, 0.5278, 0.4973], ["O", "2i", 0.2513, 0.766, 0.5703], ["O", "2i", 0.2921, 0.9621, 0.8091], ["O", "2i", 0.333, 0.6336, 0.8818], ["O", "2i", 0.3657, 0.5337, 0.6817], ["O", "2i", 0.3806, 0.2222, 0.596], ["O", "2i", 0.4002, 0.3227, 0.3147], ["O", "2i", 0.4339, 0.9715, 0.3539], ["O", "2i", 0.4696, 0.1558, 0.0508], ["O", "2i", 0.4737, 0.1789, 0.8012], ["O", "2i", 0.4866, 0.4133, 0.8609]], "relaxed_in": "r²SCAN+U (U = 3 eV on Cu)", "starting_structure": "a measured one from the Crystallography Open Database"}, "ground_state": {"method": "r²SCAN+U", "program": "dft", "energy_above_hull_meV_per_atom": 0, "magnetic_order": "ferromagnetic", "kind_of_order_is_decided_in_this_method": false}, "notes_on_the_results": {"notes": ["The anisotropy is not settled, since second variation couldn't be solved, and self-consistent runs alone aren't made for an order of so low a symmetry. The finest k-mesh has 18 points, with a smearing of 0.05 eV.", "The remaining notes are on the crystal's structure and ground state.", "The magnetic order is undecided, since the lowest states are too close to rank with confidence."]}, "run_times": {"this_calculation": ["r²SCAN single point with force-theorem magnetic anisotropy, stopped by an error (64 atoms, 18 k-points, spin-polarised): 4.2 min on 16 vCPUs (AMD EPYC).", "r²SCAN single point (64 atoms, 18 k-points, spin-polarised): 94 s on 16 vCPUs (AMD EPYC).", "pymatgen, Ewald sums of magnetic dipoles: 1 s on 4 vCPUs (Intel Xeon).", "Together these used 93 vCPU-minutes."]}}